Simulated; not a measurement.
{"formula": "Cr2Ta2O11", "space_group": "R-3m", "property": "lattice thermal conductivity", "of": {"temperature_K": 300}, "method": {"name": "harmonic phonons by finite displacements in r²SCAN+rVV10", "program": "Our DFT code for the forces and phonopy 4.13 for the interpolation, with our own scripts for the force constants and sums", "known_error": "In our tests of r²SCAN, 11 of 136 crystals with a measured structure had an imaginary mode, and in 7 crystals whose lowest mode was at 20i to 73i cm⁻¹, VASP's lay within 9 cm⁻¹ of it."}, "notes": ["Wavevectors q are in the reciprocal axes of the conventional cell.", "The values leave out spin–orbit coupling.", "The remaining notes are on the crystal's structure and ground state.", "The gap in r²SCAN+rVV10 is typically 20 to 30% too narrow, by our tests."], "caution": "Some of these results are doubtful; see the notes after them.", "structure": {"cell": {"a": 5.527, "c": 23.794}, "sites": [["Cr", "6c", 0, 0, 0.3815], ["Ta", "6c", 0, 0, 0.1236], ["O", "6c", 0, 0, 0.3157], ["O", "9d", 0.5, 0, 0.5], ["O", "18h", 0.1645, 0.8355, 0.5957]], "relaxed_in": "r²SCAN+rVV10", "starting_structure": "a calculated one from the Open Quantum Materials Database"}, "values": {"conductivity_W_per_m_K": null}, "ground_state": {"method": "r²SCAN+rVV10", "program": "our DFT code", "energy_above_hull_meV_per_atom": 0, "magnetic_order": "none"}, "notes_on_the_results": {"notes": ["No conductivity was calculated, since the Boltzmann equation needs every phonon to be real.", "There are imaginary modes at 4 of the 4 wavevectors that were calculated. The lowest calculated mode is 55i cm⁻¹ at q = (0, 0, 3/2). It has 93% of its kinetic energy on O. O moves furthest. So the crystal would distort at 0 K, unless zero-point motion prevents it. Heat can make such a structure stable, which harmonic phonons can't show."]}, "run_times": {"this_property": ["Our DFT code, r²SCAN+rVV10 single point (15 atoms, 128 k-points): 13 s on 4 vCPUs (AMD EPYC).", "Our DFT code, r²SCAN+rVV10 single point, 49 runs: from 11 s (15 atoms, 128 k-points) to 33 s (30 atoms, 64 k-points) on 16 vCPUs (AMD EPYC), summing to 18 min.", "Our DFT code, r²SCAN DFPT permittivity and Born charges with their ground state (15 atoms, 108 k-points, further k-points of its own for the field's response): 14 s on 16 vCPUs (AMD EPYC).", "phonopy, phonon spectrum and thermal properties from given force constants (15 atoms): 11 s on 4 vCPUs (Intel Xeon).", "phonopy, phonon density of states from given force constants (15 atoms): 5 s on 4 vCPUs (Intel Xeon).", "Together these used 5.0 vCPU-hours."]}}